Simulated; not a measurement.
{"formula": "Hf2TiNi4Si4", "space_group": "Immm", "property": "electric field gradients and quadrupole couplings", "method": {"name": "r²SCAN", "program": "our DFT code", "known_error": "In our tests on 74 crystals, 83 quadrupole couplings of various elements lay typically 10% from the measured ones, and within 25% four times in five, though small ones can be far off."}, "notes": ["The gradients are for atoms at rest. Vzz is the tensor's principal value of largest size. A coupling is the size of eQVzz/h, for the isotope's tabulated quadrupole moment Q (Stone, IAEA, INDC(NDS)-0833, 2021). A site's number counts its element's sites in the structure's order.", "Spin–orbit coupling is left out, which can move the gradients at and beside Hf. In our tests it moved some heavy elements' by next to nothing, and Bi's in Bi₂Se₃ by over half.", "The gradient at Ni is less sure than the known error says. In our repeats of gradients over 0.3 × 10²¹ V/m² that passed our other checks, our DFT code's and VASP's sizes differed by over a quarter at 17 of 48 sites of Ni and 12 of 44 of Ir, against 4% of all others."], "caution": "Some of these results are doubtful; see the notes after them.", "structure": {"cell": {"a": 3.818, "b": 6.266, "c": 12.468}, "sites": [["Hf", "4i", 0, 0, 0.3738], ["Ti", "2b", 0, 0.5, 0.5], ["Ni", "8l", 0, 0.1998, 0.1771], ["Si", "4g", 0, 0.2994, 0], ["Si", "4j", 0.5, 0, 0.2102]], "relaxed_in": "r²SCAN", "starting_structure": "a calculated one from the Open Quantum Materials Database"}, "values": {"sites": {"Hf": {"Vzz_1e21_V_per_m2": -11.6, "asymmetry": 0.86, "isotope": "177Hf", "quadrupole_coupling_size_MHz": 949, "highest_NQR_line_MHz": 187}, "Ti": {"Vzz_1e21_V_per_m2": -1.31, "asymmetry": 0.08, "Vzz_axis": "along c (towards a neighbouring Si)", "isotope": "49Ti", "quadrupole_coupling_size_MHz": 7.8, "highest_NQR_line_MHz": 1.67}, "Ni": {"Vzz_1e21_V_per_m2": -2.26, "asymmetry": 0.73, "isotope": "61Ni", "quadrupole_coupling_size_MHz": 8.87, "highest_NQR_line_MHz": 4.81}, "Si1": {"Vzz_1e21_V_per_m2": 3.1, "asymmetry": 0.57}, "Si2": {"Vzz_1e21_V_per_m2": -2.23, "asymmetry": 0.18}}}, "ground_state": {"method": "r²SCAN", "program": "our DFT code", "energy_above_hull_meV_per_atom": 16, "magnetic_order": "none"}, "notes_on_the_results": {"notes": ["At Hf, Ni, Si1 and Si2, a coarser mesh of k-points may change the gradient by up to a quarter, or by 0.04 × 10²¹ V/m² where it is small.", "Where the asymmetry is near 1, Vzz's sign and axis say little."]}, "run_times": {"this_property": ["Our DFT code, r²SCAN single point with electric field gradients (11 atoms, 1,280 k-points): 22 s on 16 vCPUs (AMD EPYC).", "Our DFT code, r²SCAN single point with electric field gradients (11 atoms, 648 k-points): 35 s on 4 vCPUs (AMD EPYC).", "Together these used 8.2 vCPU-minutes."]}}